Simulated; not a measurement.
{"formula": "BaRhGa4", "space_group": "Pmma", "property": "relaxed structure and formation energy", "method": {"name": "r²SCAN", "program": "dft", "known_error": "On alloys and other crystals with few anions or none in our tests, it missed measured formation enthalpies by 0.05 eV per atom and volumes by 1.5% on average. Its competing phases and elements may have used any of our builds. Put on one zero, their energies agreed within 0.13 meV per atom in nine of ten, but about one magnetic run in fifty ended in another state."}, "notes": ["A learned potential took the relaxation's first steps, and DFT finished it. No distortion of lower symmetry was looked for, except any that an order of spins or orbitals brings, so the crystal may be unstable against one.", "The hull is built from a list of measured and predicted phases of these elements, in the same method. Most of those were relaxed by a learned potential and then loosely by DFT, which in a few left the potential's cell as it was.", "In our tests the cohesive energies of 22 transition metals missed by 0.4 eV per atom on average, and a compound carries its elements' errors in proportion.", "The states at the Fermi level are averaged over about 0.1 eV.", "A label such as Ga1 counts that element's sites, in the structure's order.", "The formation energy is relative to bcc Ba, fcc Rh and α-Ga.", "Our list of phases has no other structure of this formula, so none was compared."], "values": {"formation_energy_eV_per_atom": -0.548, "energy_above_hull_meV_per_atom": 56, "cohesive_energy_eV_per_atom": 3.69, "band_gap_eV": 0.0, "states_at_fermi_level_per_eV_per_atom": 0.35, "unenhanced_sommerfeld_coefficient_mJ_per_K2_per_mol_of_atoms": 0.82, "density_g_per_cm3": 6.79, "volume_Å3_per_atom": 21.15, "magnetic_order": "none", "dimensions_of_bonding": 3, "is_polar": false, "nearest_neighbours_Å": {"Rh–Ga": 2.36, "Ba–Ga": 3.34}, "neighbours": {"Ba": "12 Ga (2 at 3.34, 4 at 3.43 and 6 at 3.67 Å), 1 Rh at 3.37 Å and 4 Ba (2 at 4.15 and 2 at 4.25 Å)", "Rh": "8 Ga (2 at 2.36, 4 at 2.62 and 2 at 2.72 Å) and 1 Ba at 3.37 Å", "Ga1": "2 Rh at 2.36 Å (180° apart), 8 Ga (4 at 2.90 and 4 at 2.93 Å) and 2 Ba at 3.67 Å", "Ga2": "2 Rh at 2.72 Å, 8 Ga (2 at 2.86, 4 at 2.90 and 2 at 2.94 Å) and 2 Ba at 3.34 Å", "Ga3": "2 Rh at 2.62 Å, 5 Ga at 2.86 to 2.94 Å and 4 Ba (2 at 3.43 and 2 at 3.67 Å)"}, "lowest_mixture_of_other_formulas": [{"formula": "BaGa4", "space_group": "I4/mmm", "share_of_atoms": 0.556, "formation_energy_eV_per_atom": -0.509, "structure_is_from": "the Materials Project"}, {"formula": "BaRh2Ga3", "space_group": "Cmcm", "share_of_atoms": 0.333, "formation_energy_eV_per_atom": -0.721, "structure_is_from": "OQMD"}, {"formula": "RhGa", "space_group": "Pm-3m", "share_of_atoms": 0.111, "formation_energy_eV_per_atom": -0.727, "structure_is_from": "the Materials Project"}], "energy_above_that_mixture_meV_per_atom": 56}, "structure": {"cell": {"a": 7.894, "b": 4.146, "c": 7.755}, "sites": [["Ba", "2e", 0.25, 0, 0.3984], ["Rh", "2e", 0.25, 0, 0.8329], ["Ga", "2a", 0, 0, 0], ["Ga", "2f", 0.25, 0.5, 0.0609], ["Ga", "4j", 0.0683, 0.5, 0.742]], "relaxed_in": "r²SCAN", "before_relaxation": {"source": "a calculated one from the Alexandria database", "space_group": "Pmma", "cell": {"a": 7.942, "b": 4.188, "c": 7.811}, "sites": [["Ba", "2e", 0.25, 0, 0.3929], ["Rh", "2e", 0.25, 0, 0.8287], ["Ga", "2a", 0, 0, 0], ["Ga", "2f", 0.25, 0.5, 0.0568], ["Ga", "4j", 0.0691, 0.5, 0.73]]}}, "notes_on_the_results": {"notes": ["No lower state came from starting with parallel or opposed spins."]}, "run_times": {"relaxation_and_ground_state": ["The learned potential PET-MAD, first guess at the structure, which DFT may not use (12 atoms): 12 s on 4 vCPUs (AMD EPYC).", "r²SCAN single point, 5 runs (12 atoms): from 20 s (144 k-points, light settings) to 52 s (144 k-points, spin-polarised, light settings) on 4 vCPUs (AMD EPYC), summing to 2.6 min.", "r²SCAN single point, 5 runs: from 11 s (12 atoms, 350 k-points) to 19 s (24 atoms, 72 k-points, spin-polarised, light settings) on 16 vCPUs (AMD EPYC), summing to 77 s.", "r²SCAN relaxation, 2 runs (12 atoms, 5 steps): 14 s (160 k-points) and 18 s (350 k-points) on 16 vCPUs (AMD EPYC).", "r²SCAN single point with band energies (12 atoms, 192 k-points, bands at 170 k-points): 13 s on 16 vCPUs (AMD EPYC).", "Together these used 44 vCPU-minutes."]}}